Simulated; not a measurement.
{"formula": "AgScP2Se6", "space_group": "P-31c", "property": "electric field gradients and quadrupole couplings", "method": {"name": "r²SCAN+rVV10", "program": "dft", "known_error": "In our tests on 74 crystals, 83 quadrupole couplings of various elements lay typically 10% from the measured ones, and within 25% four times in five, though small ones can be far off."}, "notes": ["The gradients are for atoms at rest. Vzz is the tensor's principal value of largest size. A coupling is the size of eQVzz/h, for the isotope's tabulated quadrupole moment Q (Stone, IAEA, INDC(NDS)-0833, 2021).", "The remaining notes are on the crystal's structure and ground state.", "r²SCAN+rVV10 puts Cu's and Ag's filled d levels too high, so such a compound's gap is typically 0.6 to 1.1 eV too narrow, and can close."], "structure": {"cell": {"a": 6.465, "c": 13.42}, "sites": [["Ag", "2c", "1/3", "2/3", 0.25], ["Sc", "2a", 0, 0, 0.25], ["P", "4f", "1/3", "2/3", 0.6668], ["Se", "12i", 0.0212, 0.3308, 0.6194]], "relaxed_in": "r²SCAN+rVV10", "starting_structure": "a calculated one from the Materials Project"}, "values": {"sites": {"Ag": {"Vzz_1e21_V_per_m2": -1.23, "asymmetry": 0.0}, "Sc": {"Vzz_1e21_V_per_m2": -1.59, "asymmetry": 0.0, "Vzz_axis": "along c", "isotope": "45Sc", "quadrupole_coupling_size_MHz": 8.47, "highest_NQR_line_MHz": 1.81}, "P": {"Vzz_1e21_V_per_m2": 0.052, "asymmetry": 0.0}, "Se": {"Vzz_1e21_V_per_m2": 43.9, "asymmetry": 0.07}}}, "ground_state": {"method": "r²SCAN+rVV10", "program": "dft", "energy_above_hull_meV_per_atom": 0, "magnetic_order": "none"}, "run_times": {"this_property": ["r²SCAN+rVV10 single point with electric field gradients (20 atoms, 108 k-points): 12 s on 16 vCPUs (AMD EPYC)."]}}